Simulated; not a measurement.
{"formula": "VPt3", "space_group": "I4/mmm", "property": "lattice thermal conductivity", "of": {"temperature_K": 600}, "method": {"name": "the phonons' Boltzmann equation with three-phonon, four-phonon and isotope scattering but none by electrons or spins, and wave-like tunnelling between branches, on forces from r²SCAN", "program": "The DFT code, phono3py 4.13 and FourPhonon 1.3, with our own scripts for the force constants", "known_error": "In our test on six metals, against the lattice's part in published calculations that have the electrons' scattering, three came within 15% and three were about 2 to 4 times too high, and four carbides and nitrides that we checked for their high values were 4 to 9 times too high."}, "notes": ["The conductivity is a mean over directions, for the perfect lattice as it is at 0 K, whether or not that survives to this temperature.", "The force constants were fitted to the forces in 70 randomly displaced supercells, without the long-range forces of Born charges, which need a gap.", "In r²SCAN the crystal has no gap, or one of under 0.1 eV. Heat that electrons carry, which is most of a good metal's, is left out, and so is their scattering of phonons. In our test, InAs, InSb and black phosphorus, whose calculated gaps are under 0.1 eV, came within 13% of their measured conductivities. Cu, TiC and θ-TaN came within 15% of the lattice's part in published calculations that have that scattering, but W was 4 times as high. Al was about 2 to 3.5 times as high as published even without it. TiN, HfN, TaC and NbC, which were checked for their high values, were 4 to 9 times as high as published lattice parts.", "The strongest bonds set the cubic forces' share, which says little of a loosely held atom.", "The carriers' medians are weighted by the heat that each mode carries, and that of the free path needn't be the product of the other two. These medians follow whichever modes still carry the heat, so more scattering can raise them.", "Branches are counted from the lowest at each wavevector.", "The phonons' mesh has 4,046 wavevectors, and a listed mode's share of the heat is that of all its equivalent wavevectors together. The modes nearest Γ also stand for the longer waves that the mesh misses, so their shares, and those of the lowest frequencies, depend on the mesh.", "Tunnelling between branches is in the conductivity, and is left out of the shares of the heat and of the medians. Tunnelling isn't calculated again for any figure in grains, with one isotope or without four-phonon scattering.", "The grains' walls are taken to scatter every phonon.", "The heat capacity and the diffusivity too are the vibrations' alone.", "The supercells' electrons are smeared by 0.2 eV, which weakens any anomaly that comes from the Fermi surface.", "Wavevectors q are in the reciprocal axes of the conventional cell.", "The values leave out spin–orbit coupling.", "The remaining notes are on the crystal's structure and ground state.", "r²SCAN can give a metal moments that are too large, or that the real one lacks, and can choose the wrong order."], "caution": "Some of these results are doubtful; see the notes after them.", "structure": {"cell": {"a": 3.861, "c": 7.91}, "sites": [["V", "2a", 0, 0, 0], ["Pt", "2b", 0, 0, 0.5], ["Pt", "4d", 0, 0.5, 0.25]], "relaxed_in": "r²SCAN", "starting_structure": "a measured one from the Crystallography Open Database"}, "values": {"conductivity_W_per_m_K": 2.9, "conductivity_by_axis_W_per_m_K": {"a": 3.0, "b": 3.0, "c": 2.8}, "isotopically_pure_conductivity_W_per_m_K": 2.9, "conductivity_in_100_nm_grains_W_per_m_K": 2.5, "lattice_thermal_diffusivity_mm2_per_s": 1.1, "isochoric_heat_capacity_MJ_per_m3_K": 2.78, "heat_carriers": {"median_free_path_nm": 5.9, "median_speed_km_per_s": 1.8, "median_lifetime_ps": 3.2, "percent_of_heat_capacity_that_carries_half_the_heat": 3.4}, "frequency_below_which_heat_is_carried_cm-1": {"50%": 70, "90%": 152}, "percent_of_heat_by_frequency_cm-1": {"0 to 20": 5, "20 to 40": 19, "40 to 60": 15, "60 to 80": 19, "80 to 100": 9, "100 to 120": 10, "120 to 140": 8, "140 to 160": 6, "160 to 180": 3, "over 180": 5}, "percent_of_heat_by_branch": {"1": 21, "2": 19, "3": 28, "4": 8, "5": 5, "6": 5, "7 to 12": 14}, "modes_that_carry_the_most_heat": [{"branch": 3, "at": "q = (1/17, 0, 0)", "equivalent_wavevectors": 4, "frequency_cm-1": 22, "speed_km_per_s": 4.3, "lifetime_ps": 59, "percent_of_heat": 4.8}, {"branch": 3, "at": "q = (1/17, 0, 1/7)", "equivalent_wavevectors": 8, "frequency_cm-1": 38, "speed_km_per_s": 4.5, "lifetime_ps": 12, "percent_of_heat": 2.1}, {"branch": 3, "at": "q = (0, 0, 1/7)", "equivalent_wavevectors": 2, "frequency_cm-1": 27, "speed_km_per_s": 4.4, "lifetime_ps": 33, "percent_of_heat": 1.7}, {"branch": 1, "at": "q = (1/17, 0, 1/7)", "equivalent_wavevectors": 8, "frequency_cm-1": 17, "speed_km_per_s": 2.2, "lifetime_ps": 34, "percent_of_heat": 1.4}, {"branch": 3, "at": "q = (2/17, 1/17, 1/7)", "equivalent_wavevectors": 16, "frequency_cm-1": 60, "speed_km_per_s": 4.1, "lifetime_ps": 6.2, "percent_of_heat": 1.3}, {"branch": 3, "at": "q = (1/17, 1/17, 1/7)", "equivalent_wavevectors": 8, "frequency_cm-1": 46, "speed_km_per_s": 4.6, "lifetime_ps": 7.9, "percent_of_heat": 1.2}, {"branch": 3, "at": "q = (2/17, 0, 0)", "equivalent_wavevectors": 4, "frequency_cm-1": 44, "speed_km_per_s": 4.0, "lifetime_ps": 21, "percent_of_heat": 1.1}, {"branch": 3, "at": "q = (1/17, 1/17, 0)", "equivalent_wavevectors": 4, "frequency_cm-1": 35, "speed_km_per_s": 4.7, "lifetime_ps": 13, "percent_of_heat": 1.1}], "heat_capacity_weighted_anharmonic_linewidth_percent_of_frequency": 2.7, "cubic_forces_at_classical_thermal_displacements_percent_of_harmonic": 22, "four_phonon_percent_of_heat_carrying_phonons_scattering": 14, "tunnelling_percent_of_conductivity": 5}, "ground_state": {"method": "r²SCAN", "program": "dft", "energy_above_hull_meV_per_atom": 0, "magnetic_order": "antiferromagnetic"}, "notes_on_the_results": {"notes": ["The forces are those of the antiferromagnetic state that was calculated, at 0 K. Its spins then have less symmetry than the crystal, so the fit averages the force constants over their domains, and misses the harmonic forces by 1.9%. Heat that the spins carry is left out, and so is their scattering of phonons. That scattering would lower the lattice's part, above all where the spins are disordered.", "The conductivity would be 17% higher without four-phonon scattering, and 1% lower in the relaxation-time approximation.", "Our own correction for the longest sound waves, which phono3py's mesh samples poorly, gives 7% of the conductivity.", "A separate calculation of its harmonic spectrum, by frozen waves, found no imaginary mode at its own wavevectors."]}, "run_times": {"this_property": ["Drawing of randomly displaced supercells: 1 s on 4 vCPUs (AMD EPYC).", "r²SCAN single point, 74 runs (spin-polarised): from 34 s (32 atoms, 30 k-points) to 3.2 min (40 atoms, 80 k-points) on 16 vCPUs, summing to 96 min.", "phono3py and FourPhonon, phonon Boltzmann transport with three-phonon scattering and randomly sampled four-phonon processes, after a fit of force constants to given forces (4 atoms, 4,046 three-phonon q-points): 4.0 min on 16 vCPUs (AMD EPYC).", "Together these used 27 vCPU-hours."]}}